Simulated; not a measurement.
{"formula": "PtTe", "space_group": "R-3m", "property": "relaxed structure and ground state", "method": {"name": "SCAN", "program": "VASP 6.6.1", "in_general": "The crystal is relaxed with density functional theory in VASP, a plane-wave PAW code, using SCAN, a meta-GGA functional, with spin. DFT starts from a learned potential's guess (PET-MAD or PET-OMat) where that lies near the starting structure, and from the starting structure too where the guess goes far. A few collinear magnetic orders are tried wherever a moment survives, and the relaxation keeps the starting symmetry unless such an order lowers it. All this is at 0 K, for perfectly ordered crystals, without zero-point energy, spin–orbit coupling, a Hubbard U or long-range dispersion forces. VASP gives the energies, forces and stresses, and our own optimiser moves the atoms and the cell, with the stress corrected for the finite cutoff."}, "values": {"volume_Å3_per_atom": 22.96, "density_g_per_cm3": 11.67, "formation_energy_eV_per_atom": -0.519, "band_gap_eV": 0.0, "magnetic_order": "none"}, "structure": {"cell": {"a": 3.933, "c": 20.569}, "sites": [["Pt", "6c", 0, 0, 0.1304], ["Te", "6c", 0, 0, 0.4043]], "relaxed_in": "SCAN", "starting_structure": "a measured one from the Crystallography Open Database", "before_relaxation": {"space_group": "R-3m", "cell": {"a": 3.963, "c": 19.98}, "sites": [["Pt", "6c", 0, 0, 0.13], ["Te", "6c", 0, 0, 0.402]]}}, "measured": ["Measured at an unlisted temperature: a = 3.963 Å and c = 19.980 Å (Zeitschrift für Kristallographie 193, 217, 1990; COD 8104022). The relaxed volume is 1.4% larger. In the measured cell, the relaxed fractional coordinates put every atom within 0.05 Å of its measured place."], "notes_on_the_results": {"notes": ["Relaxed PtTe: space group R-3m, 4 atoms in the primitive cell, 22.96 Å³ per atom, 11.67 g/cm³", "Neighbours: Pt has 3 Te at 2.58 Å and 3 Pt at 2.72 Å. Te has 3 Pt at 2.58 Å.", "The strongest bonds, judged by their lengths, form layers, and the shortest contact between those is Te–Te at 3.70 Å.", "Formation energy: −0.519 eV per atom, from fcc Pt (space group Fm-3m, ferromagnetic in SCAN, unlike the real metal) and trigonal Te (space group P3_121).", "Magnetism: no moments. No lower state came from starting with parallel spins.", "Band gap (SCAN): none, so it is a metal. The density of states at the Fermi level, averaged over about 0.1 eV, is 0.43 per eV per atom."]}, "run_times": {"this_calculation": ["VASP, SCAN single point, 3 runs (4 atoms, light settings): from 33 s (256 k-points) to 52 s (256 k-points, spin-polarised) on 4 vCPUs, summing to 2.0 min.", "The learned potential PET-OMat, finite-difference Hessian to precondition DFT's relaxation, 2 runs (4 atoms): 7 to 11 s each on 4 vCPUs (AMD EPYC).", "VASP, SCAN relaxation (4 atoms, 242 k-points, 5 steps): 3.2 min on 4 vCPUs (AMD EPYC).", "VASP, SCAN relaxation (4 atoms, 1,323 k-points, 6 steps): 5.4 min on 16 vCPUs (AMD EPYC).", "VASP, SCAN single point with band energies (4 atoms, 500 k-points, bands at 150 k-points): 2.5 min on 4 vCPUs (Intel Xeon).", "Together these used 2.0 vCPU-hours."]}}